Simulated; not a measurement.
{"formula": "ScHfP2", "space_group": "I4_1/amd", "property": "Bader charges", "method": {"name": "r²SCAN, with Bader's analysis of the density", "program": "our DFT code", "known_error": "In our tests on over 100 crystals, our DFT code's and VASP's mean charges of an element differed by 0.01 e in the median, and by about 0.3 e at most, in perchlorates, where our DFT code's match a calculation with all the electrons."}, "notes": ["A Bader charge is not an oxidation state: in a salt it's usually smaller, and in an alloy it also counts how the atoms share the space.", "Our own script averages the atoms' charges, and gives any maximum of the density on a bond between two like atoms of a non-metal or metalloid to those atoms.", "Electrons between the atoms, as in an electride, count as an atom's unless the density has a maximum there.", "The values leave out spin–orbit coupling."], "structure": {"origin_choice": 2, "cell": {"a": 5.253, "c": 10.549}, "sites": [["Sc", "4a", 0, 0.75, 0.125], ["Hf", "4b", 0, 0.25, 0.375], ["P", "8e", 0, 0.25, 0.1256]], "relaxed_in": "r²SCAN", "starting_structure": "a calculated one from the Alexandria database"}, "values": {"mean_charges_e": {"Sc": 1.66, "Hf": 1.87, "P": -1.76}, "mean_basin_volumes_Å3": {"Sc": 10.4, "Hf": 13.3, "P": 24.5}}, "ground_state": {"method": "r²SCAN", "program": "our DFT code", "energy_above_hull_meV_per_atom": 10, "magnetic_order": "none"}, "run_times": {"this_property": ["Our DFT code, r²SCAN single point with Bader charges (8 atoms, 600 k-points): 16 s on 4 vCPUs (AMD EPYC)."]}}